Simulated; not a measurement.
{"formula": "CaPtF6", "space_group": "P-31c", "property": "electric field gradients and quadrupole couplings", "method": {"name": "r²SCAN", "program": "dft", "known_error": "In our tests on 74 crystals, 83 quadrupole couplings of various elements lay typically 10% from the measured ones, and within 25% four times in five, though small ones can be far off."}, "notes": ["The gradients are for atoms at rest. Vzz is the tensor's principal value of largest size. A coupling is the size of eQVzz/h, for the isotope's tabulated quadrupole moment Q (Stone, IAEA, INDC(NDS)-0833, 2021).", "Spin–orbit coupling is left out, which can move the gradients at and beside Pt. In our tests it moved some heavy elements' by next to nothing, and Bi's in Bi₂Se₃ by over half.", "The remaining notes are on the crystal's structure and ground state.", "In our tests on compounds of Rh, Ir, Pd, Pt or Au with oxygen or a halogen, the gap in r²SCAN was typically 30 to 50% narrower than HSE06's, which may itself be too wide.", "With spin–orbit coupling a gap in r²SCAN is usually too narrow, so it needn't be nearer the real one than the gap without."], "values": {"sites": {"Ca": {"Vzz_1e21_V_per_m2": -1.16, "asymmetry": 0.0, "Vzz_axis": "along c", "isotope": "43Ca", "quadrupole_coupling_size_MHz": 1.14, "highest_NQR_line_MHz": 0.245}, "Pt": {"Vzz_1e21_V_per_m2": null}, "F": {"Vzz_1e21_V_per_m2": 21.5, "asymmetry": 0.07}}}, "structure": {"cell": {"a": 5.175, "c": 9.996}, "sites": [["Ca", "2c", "1/3", "2/3", 0.25], ["Pt", "2b", 0, 0, 0], ["F", "12i", -0.0024, 0.3013, 0.1148]], "relaxed_in": "r²SCAN", "starting_structure": "a calculated one from the Alexandria database"}, "ground_state": {"method": "r²SCAN", "program": "dft", "energy_above_hull_meV_per_atom": 0, "magnetic_order": "none"}, "notes_on_the_results": {"notes": ["In 10²¹ V/m², Vzz comes out as +0.9 (asymmetry 0.00) at Pt. That isn't given as a value, since it's what is left of large parts that cancel, on which our codes have disagreed."]}, "run_times": {"this_property": ["r²SCAN single point with electric field gradients (16 atoms, 196 k-points): 12 s on 4 vCPUs (AMD EPYC)."]}}